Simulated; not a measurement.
{"formula": "Zr3NiCuAuAl3", "space_group": "P-6", "property": "electric field gradients and quadrupole couplings", "method": {"name": "r²SCAN", "program": "our DFT code", "known_error": "These runs use's own PAW data, which differ from the ground state's."}, "notes": ["The gradients are for atoms at rest. Vzz is the tensor's principal value of largest size. A coupling is the size of eQVzz/h, for the isotope's tabulated quadrupole moment Q (Stone, IAEA, INDC(NDS)-0833, 2021).", "Spin–orbit coupling is left out, which can move the gradients at and beside Au. In our tests it moved some heavy elements' by next to nothing, and Bi's in Bi₂Se₃ by over half."], "caution": "Some of these results are doubtful; see the notes after them.", "structure": {"cell": {"a": 6.64, "c": 3.998}, "sites": [["Zr", "3j", 0.0114, 0.4104, 0], ["Ni", "1a", 0, 0, 0], ["Cu", "1d", "1/3", "2/3", 0.5], ["Au", "1f", "2/3", "1/3", 0.5], ["Al", "3k", 0.0048, 0.7628, 0.5]], "relaxed_in": "r²SCAN", "starting_structure": "a calculated one from the Open Quantum Materials Database"}, "values": {"sites": {"Zr": {"Vzz_1e21_V_per_m2": -6.65, "asymmetry": 0.74, "isotope": "91Zr", "quadrupole_coupling_size_MHz": 28.3, "highest_NQR_line_MHz": 7.82}, "Ni": {"Vzz_1e21_V_per_m2": -2.52, "asymmetry": 0.0, "isotope": "61Ni", "quadrupole_coupling_size_MHz": 9.87, "highest_NQR_line_MHz": 4.93}, "Cu": {"Vzz_1e21_V_per_m2": -4.0, "asymmetry": 0.0, "isotope": "63Cu", "quadrupole_coupling_size_MHz": 21.3, "highest_NQR_line_MHz": 10.6}, "Au": {"Vzz_1e21_V_per_m2": -10.7, "asymmetry": 0.0, "Vzz_axis": "along c", "isotope": "197Au", "quadrupole_coupling_size_MHz": 142, "highest_NQR_line_MHz": 71.1}, "Al": {"Vzz_1e21_V_per_m2": 0.94, "asymmetry": 0.11, "isotope": "27Al", "quadrupole_coupling_size_MHz": 3.35, "highest_NQR_line_MHz": 1.0}}}, "ground_state": {"method": "r²SCAN", "program": "our DFT code", "energy_above_hull_meV_per_atom": 2, "magnetic_order": "none"}, "notes_on_the_results": {"notes": ["By Löwdin's projections in our DFT code, Au's d orbitals hold 9.45 electrons, and dxy + dx²−y² − (dxz + dyz)/2 − dz² is −0.01, with z along the axis of Vzz. These counts move charge from anions to cations, so they compare only between sites with like neighbours, and to about 0.03 electron. A positive imbalance makes Vzz more positive, but uneven p orbitals, which aren't counted, often outweigh it.", "The gradient at Au is less sure than the known error says. Those of linear gold(I) were 11 to 38% too small, and those of square-planar gold(III) up to 1.9 mm/s off, most of all where the measured one is near zero.", "The gradient at Ni is less sure than the known error says. In our repeats of gradients over 0.3 × 10²¹ V/m² that passed our other checks, our DFT code's and VASP's sizes differed by over a quarter at 17 of 48 sites of Ni, against 4% of the sites of most other elements.", "At Zr, Ni, Cu and Al, a coarser mesh of k-points may change the gradient by up to a quarter, or by 0.04 × 10²¹ V/m² where it is small."]}, "run_times": {"this_property": ["Our DFT code, r²SCAN single point with electric field gradients (9 atoms, 3,087 k-points): 3.5 min on 4 vCPUs (Intel Xeon).", "Our DFT code, r²SCAN single point with electric field gradients on a coarser k-mesh as a check (9 atoms, 1,600 k-points): 2.6 min on 4 vCPUs (Intel Xeon).", "Our DFT code, r²SCAN single point (9 atoms, 832 k-points): 51 s on 4 vCPUs (AMD EPYC).", "Together these used 28 vCPU-minutes."]}}